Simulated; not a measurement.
{"formula": "Ti6Bi2N", "space_group": "P-3m1", "property": "magnetic ordering temperature, exchange couplings and magnons", "method": {"name": "r²SCAN linear response, with a classical Monte Carlo", "program": "The DFT code and UppASD 6.0.2"}, "notes": ["The spins are turned slightly, with all the electrons free to relax, and the energy is mapped on E = −Σ J e·e over pairs of unit vectors, so a positive J favours parallel spins.", "The response is on a k-mesh of 675 points, with 102 empty bands and a smearing of 0.1 eV.", "The model leaves out anisotropy, which can hold a collinear order against a small gain.", "The Curie–Weiss temperature is much rougher than an ordering temperature, and can have the wrong sign where couplings compete.", "A coupling's neighbours are the number of such pairs that an atom of its first site has, on average.", "The values leave out spin–orbit coupling."], "caution": "Some of these results are doubtful; see the notes after them.", "structure": {"cell": {"a": 5.979, "c": 4.877}, "sites": [["Ti", "6i", 0.1587, 0.8413, 0.2614], ["Bi", "2d", "1/3", "2/3", 0.7584], ["N", "1a", 0, 0, 0]], "relaxed_in": "r²SCAN", "starting_structure": "a calculated one from the Alexandria database"}, "values": {"neel_temperature_K": null, "mean_field_temperature_K": null, "curie_weiss_temperature_K": -4.5, "model_keeps_the_order": false, "magnon_bandwidth_meV": null, "mean_spins_with_what_they_induce_μB": {"Ti": 0.25}, "chief_couplings": [{"pair": "Ti–Ti", "distance_Å": 4.03, "neighbours": 1, "spins": "opposed", "J_meV": -1.07}, {"pair": "Ti–Ti", "distance_Å": 4.16, "neighbours": 1, "spins": "opposed", "J_meV": -2.57}, {"pair": "Ti–Ti", "distance_Å": 4.23, "neighbours": 2, "spins": "opposed", "J_meV": -2.01}, {"pair": "Ti–Ti", "distance_Å": 4.88, "neighbours": 2, "spins": "parallel", "J_meV": 2.18}, {"pair": "Ti–Ti", "distance_Å": 7.44, "neighbours": 1, "spins": "opposed", "J_meV": 1.42}, {"pair": "Ti–Ti", "distance_Å": 7.51, "neighbours": 1, "spins": "opposed", "J_meV": 0.8}, {"pair": "Ti–Ti", "distance_Å": 7.72, "neighbours": 4, "spins": "parallel", "J_meV": 0.43}, {"pair": "Ti–Ti", "distance_Å": 7.72, "neighbours": 4, "spins": "parallel", "J_meV": 0.23}, {"pair": "Ti–Ti", "distance_Å": 7.72, "neighbours": 4, "spins": "parallel", "J_meV": -0.05}]}, "ground_state": {"method": "r²SCAN", "program": "dft", "energy_above_hull_meV_per_atom": 64, "magnetic_order": "antiferromagnetic", "kind_of_order_is_decided_in_this_method": false}, "repeats": [{"of": "the spins' linear response", "report": ["It gave no result. No other code that we have gives this response for a metal."]}], "notes_on_the_results": {"notes": ["No d or f shell in it has a moment of over 0.25 μB, so the model takes the atoms with the largest moments for its spins. Such moments needn't act as rigid spins, so its temperatures may be far off.", "In this calculation it is a metal. The moment on Ti (0.12 μB) counts as induced, and not as a spin.", "All of one atom's couplings add up to: Ti +13.9 meV. In such a sum each counts as positive where it favours this order. The model fades them out between 7 and 14 Å, and each sum is of the faded ones, though the chief couplings are given whole. In the model, parallel spins lie 7.5 meV per spin above this order, with the structure held.", "Cooled in UppASD, the model ends in a spiral or canted state, 1.4 meV per spin below this order. That gain is 17.2% of the cooled state's energy. In that state the Ti–Ti pairs at 7.44 Å that are opposed in this order have a mean cosine of +0.53, and the Ti–Ti pairs at 7.72 Å that are parallel in this order have a mean cosine of +0.45.", "In a classical Monte Carlo (UppASD) the cooled state orders at 50 K, against 65 K in mean field. Since that state isn't the collinear order that was calculated, neither of its temperatures is given as a value. Couplings from small turns may not hold so far from the calculated order, so they suggest only that turning some spins would lower it. Moments this small change their size as they turn, which the model leaves out, so the temperatures may be wrong by a factor of two or more.", "The remaining notes are on the crystal's structure and ground state.", "The magnetic order is undecided, since the lowest states are too close to rank with confidence. DFT often gives a metal weak moments that the real one lacks, so this one's may not be real.", "In its magnetic order, a distortion strains the crystal by up to 0.3%, which is averaged out in the structure that is given."]}, "run_times": {"this_property": ["r²SCAN single point (9 atoms, 90 k-points, spin-polarised, light settings): 20 s on 4 vCPUs (AMD EPYC).", "r²SCAN single point with exchange couplings (9 atoms, 675 k-points, spin-polarised): 62 min on 16 vCPUs (AMD EPYC).", "UppASD, classical Heisenberg Monte Carlo temperature scan with the model's ground state (2 spins and 140 couplings per cell, supercells of some thousands of spins): 18 s on 16 vCPUs (AMD EPYC).", "Together these used 17 vCPU-hours."]}}